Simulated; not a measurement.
{"series": "Te in place of P at the dislocations of GaP", "what_changes": "the dislocation", "about": "These values are gathered from the members' own records, and the series may have further members that aren't given here. A pair of members is compared in the methods that have both. The methods disagree on it if two put it in opposite orders, each by more than any stated margin, and it's otherwise too close to tell if one is within that margin. Signs are counted likewise. A percentage is null where the mean size is within the margin. Agreement between methods doesn't show that they're right.", "quantities": [{"quantity": "the binding energy at the best place found, with the Fermi level at mid-gap unless a note says otherwise, in eV (positive for attraction)", "methods_and_checks": ["Plane-wave PAW DFT, on periodic arrays of dislocations 1 to 4 nm apart. r²SCAN relaxed the structures, and the other methods are single points. This kind of calculation missed its small check against measurements. In Si, r²SCAN binds neutral O 44% and neutral B 90% more strongly than measured, and neutral Au 53% more weakly, though measurements average over sites. A weaker check of sites, mostly against images of nitride alloys, passed with 9 of 10: in eight cases in GaN, AlN and diamond (four from one experiment) r²SCAN puts the solute on the observed side of the core, as its size alone would, and in GaN it picks the dislocation that gathers more Al, but not the one that gathers more Mg. Binding energies in other hosts, and the charge levels, are unchecked."], "members": [{"member": "90° Shockley partial (Ga core; double period)", "note": "Its charge is +1 at the core and +1 in the perfect crystal. Its record lists doubts."}, {"member": "90° Shockley partial (P core; double period)", "note": "Its charge is −1 at the core and +1 in the perfect crystal. In r²SCAN the clean cell would itself take up charge at that Fermi level, so the neutral line isn't the true reference there. Its record lists other doubts.", "r²SCAN": 1.0}, {"member": "30° Shockley partial (Ga core)", "note": "Its charge is +1 at the core and +1 in the perfect crystal. Its record lists doubts.", "r²SCAN": 0.53, "HSE06": 0.52, "dielectric-dependent r²SCAN hybrid": 0.54}, {"member": "30° Shockley partial (P core)", "note": "Its charge is −1 at the core and +1 in the perfect crystal. Its record lists doubts.", "r²SCAN": 0.84, "HSE06": 0.59, "dielectric-dependent r²SCAN hybrid": 0.77}, {"member": "perfect 60° dislocation (Ga core)", "note": "Its charge is +1 at the core and +1 in the perfect crystal. Its record lists doubts.", "r²SCAN": 0.64, "HSE06": 0.6, "dielectric-dependent r²SCAN hybrid": 0.65}, {"member": "perfect 60° dislocation (P core)", "note": "Its charge is +1 at the core and +1 in the perfect crystal. Its record lists doubts.", "r²SCAN": 0.59, "HSE06": 0.58, "dielectric-dependent r²SCAN hybrid": 0.6}, {"member": "Lomer edge dislocation (Ga core)", "note": "Its charge is +1 at the core and +1 in the perfect crystal. Its record lists doubts.", "r²SCAN": 1.3, "HSE06": 1.27, "dielectric-dependent r²SCAN hybrid": 1.34}, {"member": "Lomer edge dislocation (P core)", "note": "Its charge is +1 at the core and +1 in the perfect crystal. Its record lists other doubts."}, {"member": "perfect screw dislocation (glide set)", "note": "Its charge is +1 at the core and +1 in the perfect crystal.", "r²SCAN": 0.44, "HSE06": 0.44, "dielectric-dependent r²SCAN hybrid": 0.45}]}]}